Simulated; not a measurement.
{"formula": "TlIn4S5Br", "space_group": "P2_1/m", "property": "electric field gradients and quadrupole couplings", "method": {"name": "r²SCAN", "program": "dft", "known_error": "In our tests on 74 crystals, 83 quadrupole couplings of various elements lay typically 10% from the measured ones, and within 25% four times in five, though small ones can be far off."}, "notes": ["The gradients are for atoms at rest. Vzz is the tensor's principal value of largest size. A coupling is the size of eQVzz/h, for the isotope's tabulated quadrupole moment Q (Stone, IAEA, INDC(NDS)-0833, 2021). A site's number counts its element's sites in the structure's order.", "Spin–orbit coupling is left out, which can move the gradients at and beside Tl and In. In our tests it moved some heavy elements' by next to nothing, and Bi's in Bi₂Se₃ by over half.", "We haven't compared a gradient at Tl with measurement, so the known error doesn't cover it.", "The remaining notes are on the crystal's structure and ground state.", "Without spin–orbit coupling, the gap in r²SCAN of a halide of Tl or Pb is typically about 10% too narrow."], "structure": {"cell": {"a": 9.061, "b": 3.966, "c": 15.353, "beta": 93.86}, "sites": [["Tl", "2e", 0.1199, 0.25, 0.1656], ["In", "2e", 0.3687, 0.25, 0.9348], ["In", "2e", 0.4561, 0.25, 0.3589], ["In", "2e", 0.7344, 0.25, 0.2946], ["In", "2e", 0.8434, 0.25, 0.5525], ["S", "2e", 0.1898, 0.25, 0.7964], ["S", "2e", 0.3316, 0.25, 0.5011], ["S", "2e", 0.4663, 0.25, 0.0994], ["S", "2e", 0.7072, 0.25, 0.6973], ["S", "2e", 0.9658, 0.25, 0.4011], ["Br", "2e", 0.8341, 0.25, 0.0069]], "relaxed_in": "r²SCAN", "starting_structure": "a guess, made by putting other elements into another crystal's structure, and relaxing or resizing it with learned potentials"}, "values": {"sites": {"Tl": {"Vzz_1e21_V_per_m2": -5.13, "asymmetry": 0.24}, "In1": {"Vzz_1e21_V_per_m2": 6.73, "asymmetry": 0.44, "isotope": "115In", "quadrupole_coupling_size_MHz": 126, "highest_NQR_line_MHz": 20.6}, "In2": {"Vzz_1e21_V_per_m2": -17.9, "asymmetry": 0.19, "isotope": "115In", "quadrupole_coupling_size_MHz": 334, "highest_NQR_line_MHz": 55.4}, "In3": {"Vzz_1e21_V_per_m2": -14.3, "asymmetry": 0.42, "isotope": "115In", "quadrupole_coupling_size_MHz": 267, "highest_NQR_line_MHz": 43.9}, "In4": {"Vzz_1e21_V_per_m2": 3.7, "asymmetry": 0.64, "isotope": "115In", "quadrupole_coupling_size_MHz": 69.0, "highest_NQR_line_MHz": 11.1}, "S1": {"Vzz_1e21_V_per_m2": -5.39, "asymmetry": 0.06, "isotope": "33S", "quadrupole_coupling_size_MHz": 9.05, "highest_NQR_line_MHz": 4.53}, "S2": {"Vzz_1e21_V_per_m2": -3.65, "asymmetry": 0.58, "isotope": "33S", "quadrupole_coupling_size_MHz": 6.12, "highest_NQR_line_MHz": 3.23}, "S3": {"Vzz_1e21_V_per_m2": -3.42, "asymmetry": 0.73, "isotope": "33S", "quadrupole_coupling_size_MHz": 5.74, "highest_NQR_line_MHz": 3.12}, "S4": {"Vzz_1e21_V_per_m2": -3.38, "asymmetry": 0.09, "isotope": "33S", "quadrupole_coupling_size_MHz": 5.66, "highest_NQR_line_MHz": 2.84}, "S5": {"Vzz_1e21_V_per_m2": 4.01, "asymmetry": 0.11, "isotope": "33S", "quadrupole_coupling_size_MHz": 6.72, "highest_NQR_line_MHz": 3.37}, "Br": {"Vzz_1e21_V_per_m2": -12.0, "asymmetry": 0.23, "Vzz_axis": "at 79° to its shortest bond (to In)", "isotope": "79Br", "quadrupole_coupling_size_MHz": 89.8, "highest_NQR_line_MHz": 45.3}}}, "ground_state": {"method": "r²SCAN", "program": "dft", "energy_above_hull_meV_per_atom": 0, "magnetic_order": "none"}, "notes_on_the_results": {"notes": ["By Löwdin's projections, Br's p orbital along the axis of Vzz holds 1.85 electrons, and the two across it 1.74 each on average. These counts move charge from anions to cations, so they compare only between sites with like neighbours, and to about 0.03 electron. In our tests an imbalance of under 0.2 electron followed the gradient poorly."]}, "run_times": {"this_property": ["r²SCAN single point with electric field gradients (22 atoms, 72 k-points): 13 s on 16 vCPUs (Intel Xeon).", "r²SCAN single point (22 atoms, 72 k-points): 25 s on 16 vCPUs (Intel Xeon).", "Together these used 10 vCPU-minutes."]}}